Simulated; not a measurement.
{"formula": "SrAu", "space_group": "P2_1/m", "property": "Mössbauer parameters", "of": {"nucleus": "197Au"}, "method": {"name": "r²SCAN", "program": "dft", "known_error": "Those of linear gold(I) were 11 to 38% too small, and those of square-planar gold(III) up to 1.9 mm/s off, most of all where the measured one is near zero."}, "notes": ["Spin–orbit coupling is left out, which can move the gradients at and beside Au. In our tests it moved some heavy elements' by next to nothing, and Bi's in Bi₂Se₃ by over half.", "The line was fitted to shifts from −1.47 to +2.45 mm/s, so one outside that range may be further off."], "caution": "Some of these results are doubtful; see the notes after them.", "values": {"sites": {"Au1": {"isomer_shift_mm_per_s": null, "quadrupole_splitting_mm_per_s": 1.46, "Vzz_1e21_V_per_m2": 12.9, "asymmetry": 0.64, "Vzz_axis": "at 89° to its shortest bond (to Au)"}, "Au2": {"isomer_shift_mm_per_s": null, "quadrupole_splitting_mm_per_s": 1.49, "Vzz_1e21_V_per_m2": 13.3, "asymmetry": 0.6, "Vzz_axis": "at 89° to its shortest bond (to Au)"}, "Au3": {"isomer_shift_mm_per_s": null, "quadrupole_splitting_mm_per_s": 1.54, "Vzz_1e21_V_per_m2": 13.9, "asymmetry": 0.54, "Vzz_axis": "at 89° to its shortest bond (to Au)"}, "Au4": {"isomer_shift_mm_per_s": null, "quadrupole_splitting_mm_per_s": 1.49, "Vzz_1e21_V_per_m2": 13.3, "asymmetry": 0.59, "Vzz_axis": "at 89° to its shortest bond (to Au)"}, "Au5": {"isomer_shift_mm_per_s": null, "quadrupole_splitting_mm_per_s": 1.53, "Vzz_1e21_V_per_m2": 13.7, "asymmetry": 0.55, "Vzz_axis": "at 89° to its shortest bond (to Au)"}, "Au6": {"isomer_shift_mm_per_s": null, "quadrupole_splitting_mm_per_s": 1.48, "Vzz_1e21_V_per_m2": 13.1, "asymmetry": 0.64, "Vzz_axis": "at 88° to its shortest bond (to Au)"}, "Au7": {"isomer_shift_mm_per_s": null, "quadrupole_splitting_mm_per_s": 1.35, "Vzz_1e21_V_per_m2": 11.8, "asymmetry": 0.7, "Vzz_axis": "at 89° to its shortest bond (to Au)"}, "Au8": {"isomer_shift_mm_per_s": null, "quadrupole_splitting_mm_per_s": 1.36, "Vzz_1e21_V_per_m2": 11.8, "asymmetry": 0.73, "Vzz_axis": "at 88° to its shortest bond (to Au)"}, "Au9": {"isomer_shift_mm_per_s": null, "quadrupole_splitting_mm_per_s": 1.46, "Vzz_1e21_V_per_m2": 13.0, "asymmetry": 0.6, "Vzz_axis": "at 90° to its shortest bond (to Au)"}, "Au10": {"isomer_shift_mm_per_s": null, "quadrupole_splitting_mm_per_s": 1.42, "Vzz_1e21_V_per_m2": 12.5, "asymmetry": 0.64, "Vzz_axis": "at 90° to its shortest bond (to Au)"}}}, "structure": {"cell": {"a": 6.182, "b": 4.726, "c": 40.369, "beta": 94.25}, "sites": [["Sr", "2e", 0.0279, 0.25, 0.0862], ["Sr", "2e", 0.4587, 0.25, 0.8861], ["Sr", "2e", 0.555, 0.25, 0.5863], ["Sr", "2e", 0.6513, 0.25, 0.2864], ["Sr", "2e", 0.654, 0.25, 0.7863], ["Sr", "2e", 0.7503, 0.25, 0.4863], ["Sr", "2e", 0.7365, 0.25, 0.9863], ["Sr", "2e", 0.8467, 0.25, 0.1863], ["Sr", "2e", 0.8351, 0.25, 0.6861], ["Sr", "2e", 0.9312, 0.25, 0.3861], ["Au", "2e", 0.0418, 0.25, 0.5577], ["Au", "2e", 0.1382, 0.25, 0.2577], ["Au", "2e", 0.1402, 0.25, 0.7578], ["Au", "2e", 0.2232, 0.25, 0.9577], ["Au", "2e", 0.2363, 0.25, 0.4579], ["Au", "2e", 0.3323, 0.25, 0.1577], ["Au", "2e", 0.3217, 0.25, 0.6579], ["Au", "2e", 0.4176, 0.25, 0.3579], ["Au", "2e", 0.5138, 0.25, 0.0578], ["Au", "2e", 0.9455, 0.25, 0.8578]], "relaxed_in": "r²SCAN", "starting_structure": "a measured one from the Crystallography Open Database"}, "ground_state": {"method": "r²SCAN", "program": "dft", "energy_above_hull_meV_per_atom": 0, "magnetic_order": "none"}, "notes_on_the_results": {"notes": ["The parameters are for atoms at rest. Velocities are for the γ ray of 77.3 keV. The splitting has the sign of eQVzz, for the ground level's tabulated quadrupole moment Q of +547 mb (Stone, IAEA, INDC(NDS)-0833, 2021). A site's number counts its element's sites in the structure's order.", "At Au1 the isomer shift comes out as +6.64 mm/s.", "At Au1, a coarser mesh of k-points changes the quadrupole splitting by 0.09 mm/s.", "At Au2 the isomer shift comes out as +6.65 mm/s.", "At Au2, a coarser mesh of k-points changes the quadrupole splitting by 0.08 mm/s.", "At Au3 the isomer shift comes out as +6.62 mm/s.", "At Au3, a coarser mesh of k-points changes the quadrupole splitting by 0.09 mm/s.", "At Au4 the isomer shift comes out as +6.61 mm/s.", "At Au4, a coarser mesh of k-points changes the quadrupole splitting by 0.08 mm/s.", "At Au5 the isomer shift comes out as +6.62 mm/s.", "At Au5, a coarser mesh of k-points changes the quadrupole splitting by 0.09 mm/s.", "At Au6 the isomer shift comes out as +6.60 mm/s.", "At Au6, a coarser mesh of k-points changes the quadrupole splitting by 0.10 mm/s.", "At Au7 the isomer shift comes out as +6.58 mm/s.", "At Au8 the isomer shift comes out as +6.57 mm/s.", "At Au9 the isomer shift comes out as +6.62 mm/s.", "At Au9, a coarser mesh of k-points changes the quadrupole splitting by 0.09 mm/s.", "At Au10 the isomer shift comes out as +6.62 mm/s.", "At Au10, a coarser mesh of k-points changes the quadrupole splitting by 0.08 mm/s.", "By Löwdin's projections in the DFT code, Au2's d orbitals hold 9.71 electrons, and dxy + dx²−y² − (dxz + dyz)/2 − dz² is 0.00, with z along the axis of Vzz; Au3's d orbitals hold 9.71 electrons, and dxy + dx²−y² − (dxz + dyz)/2 − dz² is −0.01, with z along the axis of Vzz; Au5's d orbitals hold 9.71 electrons, and dxy + dx²−y² − (dxz + dyz)/2 − dz² is −0.01, with z along the axis of Vzz. These counts move charge from anions to cations, so they compare only between sites with like neighbours, and to about 0.03 electron. A positive imbalance makes Vzz more positive, but uneven p orbitals, which aren't counted, often outweigh it.", "The isomer shift is against a source in Pt, from the density at the nucleus by a straight line that is fitted to the measured shifts of 12 sites. It misses those by nearly a fifth of their range, so the shift isn't given as a value."]}, "run_times": {"this_property": ["r²SCAN single point with electric field gradients (40 atoms, 84 k-points): 2.2 min on 16 vCPUs (Intel Xeon).", "r²SCAN single point with electric field gradients on a coarser k-mesh as a check (40 atoms, 63 k-points): 64 s on 16 vCPUs (Intel Xeon).", "r²SCAN single point (40 atoms, 80 k-points): 2.1 min on 16 vCPUs (AMD EPYC).", "Together these used 87 vCPU-minutes."]}}